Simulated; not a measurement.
{"formula": "CaAuZn", "space_group": "Imm2", "property": "orbital make-up of the electronic states", "method": {"name": "r²SCAN, with Löwdin's projections of the states", "program": "our DFT code", "known_error": "In our tests on 61 crystals, our DFT code and VASP agreed within 0.05 eV on a centre and 1 point on a share nine times in ten, but another choice of orbitals often changes a share by 10 to 60% of itself, and typically moves a centre by 0.1 eV, or by 0.3 for an early metal's d and 0.7 for a metal's p."}, "notes": ["Our DFT code projects the states on free atoms' orbitals, made orthogonal by Löwdin's method, and our own script averages over energy, so counts and shares are approximate.", "A shell's centre is the mean energy of the middle 80% of its filled states, over all its element's atoms, and its marks are the means around their 10% and 90% points. Its count includes its share of the bonds, so a formally empty shell has one too.", "In our tests against measurement (in arXiv:1505.05245 and arXiv:2007.11150), r²SCAN put the d states of Zn and Cd 1.6 to 3.2 eV too high.", "Energies are from the Fermi level, and states are counted down to −12 eV, or −17 for Zn 3d. A shell may have gaps between its marks, so its centre is a mean and needn't be a level. Weight in a distant band can pull a mark far out, and the centre too.", "Densities of states are of both spins, and are converged to about 5%, except beside narrow peaks and in dips. Those at the Fermi level are averaged over about 0.1 eV, so beside a steep edge they take in its tail.", "The empty d shell of Ca is projected on for the shares, and not for the counts.", "The d shell of Ca is wide enough to take in part of the neighbours' states, so its weight at the Fermi level can be too high.", "These states are calculated without spin–orbit coupling, which would split Au 5d."], "caution": "Some of these results are doubtful; see the notes after them.", "values": {"filled_shells": {"Au 5d": {"electrons_per_atom": 9.8, "centre_eV": -4.83, "lower_mark_eV": -5.8, "upper_mark_eV": -4.1}, "Zn 3d": {"electrons_per_atom": 10.0, "centre_eV": -7.52, "lower_mark_eV": -7.7, "upper_mark_eV": -7.0}}, "states_at_the_fermi_level_per_eV_per_atom": 0.5, "mean_states_per_eV_per_atom_in_ranges_from_the_fermi_level": {"−1.5 to 0 eV": 0.34, "−0.3 to 0 eV": 0.45, "0 to 0.3 eV": 0.57, "0 to 1.5 eV": 0.5}, "shares_at_the_fermi_level_percent": {"Ca 3d": 32, "Au 5d": 3, "the rest": 65}, "states_at_the_fermi_level_per_eV_per_atom_of_its_element": {"Ca 3d": 0.47, "Au 5d": 0.05, "Zn 3d": 0.005}}, "structure": {"cell": {"a": 4.447, "b": 7.481, "c": 7.732}, "sites": [["Ca", "2a", 0, 0, 0], ["Ca", "2b", 0, 0.5, 0.0868], ["Au", "4d", 0, 0.2169, 0.3848], ["Zn", "4d", 0, 0.3131, 0.7123]], "relaxed_in": "r²SCAN", "starting_structure": "a calculated one from the Open Quantum Materials Database"}, "ground_state": {"method": "r²SCAN", "program": "our DFT code", "energy_above_hull_meV_per_atom": 21, "magnetic_order": "none"}, "notes_on_the_results": {"notes": ["Within 1.5 eV of the Fermi level the density of states, per eV and atom and averaged over about 0.1 eV, is highest (0.62) at +0.30 eV. Within 1.5 eV of the Fermi level it is lowest (0.23) at −1.45 eV.", "The rest of the states lies in shells that aren't named, such as most elements' outer s, or in no orbital, as between the atoms. At the Fermi level it is so large that the named shells are a poor description. Most metals' empty p shells aren't projected on, so their neighbours' counts and shares take in part of that weight.", "The remaining notes are on the crystal's structure and ground state.", "The crystal lies 21 meV per atom above another structure of this formula, one built by analogy with a form of CaAuCd, in space group Pnma."]}, "run_times": {"this_property": ["Our DFT code, r²SCAN single point with density of states, 2 runs (6 atoms, 9×9×9 k-mesh, 17×17×17 k-mesh for the density of states): 40 to 48 s each on 16 vCPUs.", "Of these, the runs added for the analysis of the shells (methods run: r²SCAN) used 13 vCPU-minutes.", "Of these, the runs added for the analysis of the Fermi level (methods run: r²SCAN) used 11 vCPU-minutes.", "A calculation may also rest on runs that weren't added for it."]}}